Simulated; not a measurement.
{"formula": "Bi2O3", "space_group": "Pccn", "property": "point defect", "of": {"defect": "Fe on Bi's site"}, "method": {"name": "r²SCAN supercell at one k-point, searched from several starting structures in PBEsol, relaxed in VASP, given its energies by single points in our DFT code, corrected for its size, and set against HSE06's band edges", "program": "VASP 6.6.1 for the supercells' structures, with our DFT code for their energies, our DFT code for the band edges and the permittivity, and pydefect 0.10.1 for the correction", "known_error": "Twenty-nine levels of Ti to Cu, nearly all in tetrahedral semiconductors, were 0.2 eV from measured ones on average, but both in gaps of over 3.5 eV were 0.8 too high; formation energies were 0.5 eV off for Schottky and Frenkel pairs, nearly all in halides, and a like calculation of neutral oxygen vacancies was 0.8 eV off. All those tests but the oxygen vacancies' had VASP's energies for the supercells, and not our DFT code's. The cells weren't relaxed again in our DFT code, which would usually change the energies only slightly. A capture's relaxation and emission peak are more sensitive to that."}, "notes": ["Charges from +3 to −3 were calculated, in a supercell of 80 atoms whose images lie 11.2 Å apart. There, at one mean-value k-point, away from Γ, VASP relaxed 35 defect structures with PBEsol, and then, with r²SCAN, the best at each charge that the defect held. A relaxation stops, often at its first step in the second functional, once it is predicted to gain under 4 meV more in the first or 8 meV in the second, and that gain is counted. One that runs out of steps may have up to 50 meV left. The size correction (after Kumagai and Oba) uses a static permittivity of 15 to 63 by axis.", "Where Fe has a partly filled d or f shell, its levels are less sure, since r²SCAN misplaces such a shell.", "Places off the site weren't searched at a charge of −1, and so small an ion may lie lower at one. Only the nearest neighbours are listed, so longer bonds may be left out. In such a compound of Bi, HSE06's gap may be too wide as well as too narrow, and the levels' depths err with it. The edges' error also passes into the formation energies of charged states, and of those with a shallow or localised carrier."], "caution": "Some of these results are doubtful; see the notes after them.", "values": {"host_band_gap_eV": 3.27, "stable_charges": [2, 1, 0, -1], "transition_levels": [{"charges": "+2/+1", "above_valence_band_eV": 0.93, "below_conduction_band_eV": 2.34}, {"charges": "+1/0", "above_valence_band_eV": 1.3, "below_conduction_band_eV": 1.97}, {"charges": "0/-1", "above_valence_band_eV": 2.38, "below_conduction_band_eV": 0.9}], "formation_energy_with_fermi_level_at_valence_band_top_eV": {"+2": -0.78, "+1": 0.15, "0": 1.45, "-1": 3.83}, "formation_energy_with_fermi_level_in_mid_gap_eV": 1.45, "growth_for_these_energies": {"favours_the_defect": "most", "chemical_potentials_from_elements_at_0_K_eV": {"Fe": -1.02, "Bi": 0.0}, "in_equilibrium_with": ["solid Fe₂O₃ from the Materials Project"]}, "unpaired_electrons": {"+2": 3, "+1": 4, "0": 5, "-1": 4}, "capture_of_a_carrier": {"charge_before": 1, "captures": "electron", "zero_phonon_line_eV": 1.97, "relaxation_energy_eV": 1.1, "mean_phonon_energy_meV": null, "huang_rhys_factor": null, "classical_barrier_to_nonradiative_capture_eV": null, "emission_peak_if_radiative_eV": 0.87, "emission_width_at_300_K_eV": 0.67}}, "structure": {"cell": {"a": 5.118, "b": 12.689, "c": 5.602}, "sites": [["Bi", "8e", 0.0418, 0.1261, 0.1823], ["O", "4c", 0.25, 0.25, 0.4902], ["O", "8e", 0.1256, 0.0575, 0.8343]], "relaxed_in": "r²SCAN", "starting_structure": "a measured one from the Crystallography Open Database"}, "ground_state": {"method": "r²SCAN", "program": "our DFT code", "energy_above_hull_meV_per_atom": 0, "magnetic_order": "none"}, "notes_on_the_results": {"notes": ["Aligned by the mean electrostatic potential, HSE06's valence-band top lies 0.44 eV below r²SCAN's, and its conduction-band bottom 0.17 eV above r²SCAN's, whose gap is 2.67 eV with the supercell's settings. These values leave out spin–orbit coupling, which narrows the ground state's gap by 0.09 eV. Unless it is said below, a deep level stays put while those edges move, so its depth changes by that edge's shift.", "The formation energies and levels are from single points in our DFT code with r²SCAN, at the same k-point, on the structures that VASP relaxed: the perfect cell's and the defect's at charges of +2, +1, 0, −1 and −3. The elements' energies are our DFT code's too, as the chemical potentials are. The structures, the spins, the orbitals that decide which states count and the relaxation that follows a capture are VASP's. So are r²SCAN's own gap and band edges above. Any other structure's energy is VASP's, plus the two codes' difference at the nearest of those charges.", "At a charge of −1, with four unpaired electrons and 91% of the atoms' spin on one Fe, it has 4 O at 1.93 to 2.15 Å, where Bi had 4 O at 2.09 to 2.48 Å, and lies 0.6 Å off the site. At a charge of 0, with five unpaired electrons and 84% of the atoms' spin on one Fe, it has 4 O at 1.85 to 2.03 Å, where Bi had 4 O at 2.09 to 2.48 Å, and lies 0.6 Å off the site. At a charge of +1, with four unpaired electrons and 85% of the atoms' spin on one Fe, it has 5 O at 1.78 to 2.17 Å, where Bi had 4 O at 2.09 to 2.48 Å, and lies 0.5 Å off the site, and one O atom has moved 1.5 Å towards the defect's site. At a charge of +2, with three unpaired electrons and 84% of the atoms' spin on one Fe, it has 5 O at 1.71 to 2.03 Å, where Bi had 4 O at 2.09 to 2.48 Å, and lies 0.6 Å off the site, and one O atom has moved 1.7 Å towards the defect's site.", "At a charge of +1 the defect can capture an electron from the conduction-band bottom, which frees 1.97 eV. The atoms then rearrange, by 15.0 amu^½ Å in mass-weighted distance, and give 1.10 eV to phonons, so the emission peaks at 0.87 eV. Of that relaxation, 0.26 eV is the correction for the cell's size, mostly for the ions' polarisation beyond it. The motion and its forces are only those within the cell. An atom moves by 1.5 Å or more, so that distance is too long if a like site lies nearer. By the forces that set off that motion, the phonons' mean energy is 60 meV, and so the Huang–Rhys factor is 18. That makes the band 0.61 eV wide at half its height in the cold, and 0.67 eV at 300 K. The two states' parabolas cross 0.17 eV up, which is the classical barrier to capture without light. Any error in HSE06's gap passes into these energies. One pair of parabolas doesn't describe so long a move, so the phonons' energy, the Huang–Rhys factor and the barrier can't be trusted. This isn't the light of a transition within Fe's own d or f shells, which wasn't calculated. In our tests in GaN, this method's emission peaks were 0.15 to 0.9 eV too low.", "With the Fermi level at the valence-band top, the formation energy is 12.86 eV at a charge of −3. By these runs that charge is never stable, and in a larger cell the defect may not keep it.", "O₂ is taken as no richer than at 1000 K and 1 bar, and all else is at 0 K. With the Fermi level less than 0.39 eV above the valence-band top its energy is below zero, so it would form until it had pushed the Fermi level back.", "Another form of this crystal is 3 meV per atom lower, so this one may be unstable to a distortion that this supercell can't hold.", "The remaining notes are on the crystal's structure and ground state.", "Without spin–orbit coupling, a wide gap in r²SCAN of an oxide of Bi is typically within about 10% of the measured edge of absorption."]}, "run_times": {"this_property": ["Our DFT code, r²SCAN single point, 7 runs: from 14 s (20 atoms, 24 k-points) to 3.9 min (80 atoms, 1 k-point, spin-polarised, charged cell) on 4 vCPUs, summing to 15 min.", "Our DFT code, HSE06 single point (20 atoms, 24 k-points): 51 s on 16 vCPUs (AMD EPYC).", "Our DFT code, r²SCAN single point with band energies (20 atoms, 64 k-points, bands at 4 k-points): 18 s on 4 vCPUs (AMD EPYC).", "Our DFT code, r²SCAN DFPT Γ-point phonons, permittivity and Born charges with their ground state (20 atoms, 48 k-points, further k-points of its own for the field's response): 1.7 min on 16 vCPUs (AMD EPYC).", "Our DFT code, r²SCAN DFPT Γ-point phonons with their ground state (20 atoms, 168 k-points): 2.4 min on 16 vCPUs (AMD EPYC).", "pydefect, finite-size charge corrections, 37 runs: 2 to 4 s each on 4 vCPUs, summing to 93 s.", "Its runs, timed or not, include those on the perfect crystal, and any on an element, but not those behind its hull of competing phases."]}}